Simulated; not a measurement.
{"formula": "NiO", "space_group": "Fm-3m", "property": "an insulator's onset of absorption, refractive index and limiting solar efficiency", "method": {"name": "an absorption spectrum, starting from the crystal as relaxed in r²SCAN+U (U = 2.4 eV on Ni)", "program": "Our DFT code; VASP 6.6.1", "settings": {"gap": "G0W0", "wavelength": 589, "thickness": 500}, "run_in": "r²SCAN+U", "by_quantity": ["optical gap: r²SCAN+U with independent particles and G₀W₀'s gap, where absorption reaches 1 per μm; by direct transitions alone, 0.34 eV above the indirect gap", "band gap: G₀W₀ from r²SCAN; by VASP", "birefringence: r²SCAN+U with independent particles and G₀W₀'s gap, at 589 nm; in size", "birefringence: r²SCAN+U with independent particles and G₀W₀'s gap, at long wavelengths; in size", "electronic permittivity: r²SCAN+U with independent particles and G₀W₀'s gap", "refractive index: r²SCAN+U with independent particles and G₀W₀'s gap, at 589 nm", "refractive index: r²SCAN+U with independent particles and G₀W₀'s gap, at long wavelengths"], "in_general": "Direct transitions are summed as independent particles, usually on r²SCAN's bands, and all are moved by one shift, to the chosen method's least direct gap. Excitons, local fields, phonons and spin–orbit coupling are left out. Abbe numbers are typically a quarter too high, and absorption near the edge is often only half the measured. Our DFT code gives the shifted dielectric function and the gap's transitions, from few k-points, since it interpolates by k·p theory. Our own scripts work out the absorption, indices, Kane energy and a film's limiting efficiency under NREL's ASTM G173 spectrum.", "caveats": ["A shift to G₀W₀'s gap, with no excitons to draw the absorption back down, tends to make the index and its dispersion too low, most where the gap is wide."]}, "notes": ["In a magnet one shift for all transitions is crude, and those within an ion's own shell, which colour many such crystals, are missing.", "A shift to G₀W₀'s gap, with no excitons to draw the absorption back down, tends to make the index and its dispersion too low, most where the gap is wide. Our tests of the index and the Abbe number were with HSE06's gap."], "caution": "Some of these results are doubtful; see the notes after them.", "structure": {"cell": {"a": 4.183}, "sites": [["Ni", "4a", 0, 0, 0], ["O", "4b", 0.5, 0.5, 0.5]], "relaxed_in": "r²SCAN+U (U = 2.4 eV on Ni)", "starting_structure": "a measured one from the Crystallography Open Database"}, "values": {"photon_energy_at_which_absorption_reaches_1_per_μm_in_eV": "4.0 (by direct transitions alone, 0.34 eV above the indirect gap)", "height_of_the_onset_of_absorption_above_the_band_gap_in_eV": 0.34, "Kane_energy_of_the_transition_across_the_least_direct_gap_in_eV": null, "spread_of_the_onset_of_absorption_between_polarisations_in_eV": null, "absorption_coefficient_at_589_nm_in_per_μm": 0, "limiting_solar_efficiency_of_a_film_500_nm_thick_in_%": 0.0, "refractive_index_at_589_nm": 2.4, "refractive_index_at_589_nm_if_that_lies_below_the_direct_gap": 2.4, "long-wave_refractive_index_by_independent_particles": 2.29, "electronic_permittivity_by_independent_particles": 5.26, "birefringence_at_589_nm": 0.0, "birefringence_at_589_nm_if_that_lies_below_the_direct_gap": 0.0, "long-wave_birefringence_by_independent_particles": 0.002, "Abbe_number": 15.3, "band_gap_by_G₀W₀_to_which_the_spectrum_is_moved_in_eV": "3.66 (by VASP)"}, "notes_on_the_results": {"notes": ["Optical spectrum by independent particles, in our DFT code with r²SCAN+U, without excitons, local fields, phonons or spin–orbit coupling. Every transition is moved up by 0.14 eV, which makes the least direct gap the same as in VASP's G₀W₀ from r²SCAN, 4.00 eV. The band gap in VASP's G₀W₀ from r²SCAN is 3.66 eV, and without phonons nothing is absorbed between the two.", "The transition across r²SCAN+U's least direct gap is weak: its Kane energy 2|p|²/m is 0.46 eV, as a mean over polarisations. The first one at that point whose mean Kane energy is 1 eV or more lies 0.36 eV higher. But absorption is strong just above that gap, from transitions at other k-points, so this one doesn't describe the edge, which is given no Kane energy.", "Averaged over polarisations, absorption reaches 1 per μm (10⁴ cm⁻¹) at 4.00 eV, which is 0.34 eV above the band gap of 3.66 eV, and 10 per μm at 4.06 eV. At 589 nm (2.10 eV) there is none.", "Up to 11 eV, the mean ε₂ has peaks of 14 at 4.8 eV and 3.3 at 9.5 eV.", "With the ions held, the mean permittivity is 5.26 in the static limit, for a long-wave index of 2.29 and a birefringence of 0.002. At 589 nm the refractive index is 2.40. The index rises by 0.0920 from 656 to 486 nm, for an Abbe number of 15.3.", "So wide a gap takes little sunlight: a film 500 nm thick would have a limiting efficiency of 0.0%.", "The order of its spins splits polarisations that the printed crystal makes alike, so its spread of the onsets doesn't count as a result."]}, "run_times": {"this_calculation": ["Our DFT code, r²SCAN+U single point with band energies (4 atoms, 1,323 k-points, bands at 4 k-points, spin-polarised): 16 s on 4 vCPUs (Intel Xeon).", "Our DFT code, r²SCAN+U single point with independent-particle optics, 2 runs (4 atoms, 1,323 k-points, spin-polarised): 9 s (1 k-point for the optics, 17 empty bands) and 5.6 min (21 empty bands) on 4 vCPUs (Intel Xeon)."]}}